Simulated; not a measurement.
{"formula": "C5H6Cl3GeN", "space_group": "P2_1/c", "property": "Bader charges", "method": {"name": "r²SCAN+rVV10, with Bader's analysis of the density", "program": "our DFT code", "known_error": "In our tests on over 100 crystals, our DFT code's and VASP's mean charges of an element differed by 0.01 e in the median, and by about 0.3 e at most, in perchlorates, where our DFT code's match a calculation with all the electrons."}, "notes": ["Sites are numbered by element in the order of the structure's list, and are given only where an element's atoms differ by 0.05 e or more.", "A Bader charge is not an oxidation state: in a salt it's usually smaller, and in an alloy it also counts how the atoms share the space.", "Our own script averages the atoms' charges, and gives any maximum of the density on a bond between two like atoms of a non-metal or metalloid to those atoms.", "The remaining notes are on the crystal's structure and ground state.", "In a crystal of molecules, the gap in r²SCAN+rVV10 was typically 35 to 45% narrower than by G₀W₀ in our tests."], "values": {"mean_charges_e": {"N": -1.35, "H": 0.19, "Ge": 1.11, "C": 0.21, "Cl": -0.65}, "charges_of_unlike_sites_e": {"H1": 0.1, "H2": 0.15, "H3": 0.5, "H4": 0.13, "H5": 0.15, "H6": 0.11, "C1": 0.03, "C2": 0.49, "C3": -0.01, "C4": 0.49, "C5": 0.04}, "mean_basin_volumes_Å3": {"N": 13.4, "H": 5.3, "Ge": 22.9, "C": 11.0, "Cl": 32.3}}, "structure": {"cell": {"a": 8.669, "b": 9.316, "c": 11.177, "beta": 102.02}, "sites": [["N", "4e", 0.2375, 0.1383, 0.0534], ["H", "4e", 0.0756, 0.051, 0.6028], ["H", "4e", 0.0827, 0.1907, 0.1639], ["H", "4e", 0.2353, 0.0335, 0.0798], ["H", "4e", 0.2362, 0.527, 0.9509], ["H", "4e", 0.3892, 0.089, 0.9393], ["H", "4e", 0.3962, 0.1558, 0.3682], ["Ge", "4e", 0.2671, 0.7239, 0.2249], ["C", "4e", 0.146, 0.1262, 0.5635], ["C", "4e", 0.1489, 0.2325, 0.0998], ["C", "4e", 0.2352, 0.0842, 0.4794], ["C", "4e", 0.3242, 0.1743, 0.9718], ["C", "4e", 0.325, 0.1853, 0.4331], ["Cl", "4e", 0.0618, 0.6093, 0.6926], ["Cl", "4e", 0.267, 0.6908, 0.4324], ["Cl", "4e", 0.4617, 0.6017, 0.7543]], "relaxed_in": "r²SCAN+rVV10", "starting_structure": "a measured one from the Crystallography Open Database"}, "ground_state": {"method": "r²SCAN+rVV10", "program": "our DFT code", "energy_above_hull_meV_per_atom": 141, "magnetic_order": "none"}, "run_times": {"this_property": ["Our DFT code, r²SCAN+rVV10 single point with Bader charges (64 atoms, 54 k-points): 27 s on 16 vCPUs (AMD EPYC)."]}}